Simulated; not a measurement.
{"formula": "Cs4KNaSb2", "space_group": "P-6m2", "property": "orbital make-up of the electronic states", "method": {"name": "r²SCAN+rVV10, with Löwdin's projections of the states", "program": "our DFT code", "known_error": "In our tests on 61 crystals, our DFT code and VASP agreed within 0.05 eV on a centre and 1 point on a share nine times in ten, but another choice of orbitals often changes a share by 10 to 60% of itself, and typically moves a centre by 0.1 eV, or by 0.3 for an early metal's d and 0.7 for a metal's p."}, "notes": ["Our DFT code projects the states on free atoms' orbitals, made orthogonal by Löwdin's method, and our own script averages over energy, so counts and shares are approximate.", "A shell's centre is the mean energy of the middle 80% of its filled states, over all its element's atoms, and its marks are the means around their 10% and 90% points. Its count includes its share of the bonds, so a formally empty shell has one too.", "Energies are from the valence-band top, and states are counted down to −17 eV. A shell may have gaps between its marks, so its centre is a mean and needn't be a level. Weight in a distant band can pull a mark far out, and the centre too.", "The shares of the highest filled and the lowest empty state are means over any states that are degenerate with them. Those within 0.3 eV can differ, since a flatter band nearby can outweigh that state.", "The empty d shell of Cs isn't projected on, so the other atoms' shares take in part of that weight.", "These states are calculated without spin–orbit coupling, which would split Cs 5p and Sb 5p.", "The remaining notes are on the crystal's structure and ground state.", "Without spin–orbit coupling, a narrow gap in r²SCAN+rVV10 of a compound of Sb, Te, Hg or Tl can be too wide as well as too narrow."], "caution": "Some of these results are doubtful; see the notes after them.", "structure": {"cell": {"a": 5.997, "c": 12.056}, "sites": [["Cs", "2g", 0, 0, 0.3358], ["Cs", "2h", "1/3", "2/3", 0.1654], ["K", "1e", "2/3", "1/3", 0], ["Na", "1f", "2/3", "1/3", 0.5], ["Sb", "1a", 0, 0, 0], ["Sb", "1d", "1/3", "2/3", 0.5]], "relaxed_in": "r²SCAN+rVV10", "starting_structure": "a calculated one from the Open Quantum Materials Database"}, "values": {"filled_shells": {"Cs 5p": {"electrons_per_atom": 6.0, "centre_eV": -9.78, "lower_mark_eV": -10.2, "upper_mark_eV": -9.3}, "K 3p": {"electrons_per_atom": 6.0, "centre_eV": -14.71, "lower_mark_eV": -14.8, "upper_mark_eV": -14.6}, "Sb 5s": {"electrons_per_atom": 1.8, "centre_eV": -7.25, "lower_mark_eV": -7.7, "upper_mark_eV": -7.1}, "Sb 5p": {"electrons_per_atom": 4.7, "centre_eV": -0.42, "lower_mark_eV": -1.0, "upper_mark_eV": -0.1}}, "shares_within_0.3_eV_of_the_valence_band_top_percent": {"Sb 5p": 88, "the rest": 12}, "shares_within_0.3_eV_of_the_conduction_band_bottom_percent": {"Sb 5s": 17, "Sb 5p": 11, "the rest": 72}, "shares_of_the_highest_filled_state_percent": {"Sb 5p": 93, "the rest": 7}, "shares_of_the_lowest_empty_state_percent": {"Sb 5s": 21, "the rest": 79}}, "ground_state": {"method": "r²SCAN+rVV10", "program": "our DFT code", "energy_above_hull_meV_per_atom": 20, "magnetic_order": "none"}, "notes_on_the_results": {"notes": ["The highest energy at which Cs 5p holds most of the states is −9.29 eV, and the next band begins 1.75 eV above that. The highest energy at which K 3p holds most of the states is −14.64 eV, and the next band begins 4.30 eV above that.", "The rest of the states lies in shells that aren't named, such as most elements' outer s, or in no orbital, as between the atoms. At the conduction-band bottom it is so large that the named shells are a poor description. Most metals' empty p shells aren't projected on, so their neighbours' counts and shares take in part of that weight."]}, "run_times": {"this_property": ["Our DFT code, r²SCAN+rVV10 single point with density of states (8 atoms, 108 k-points, 605-point k-mesh for the density of states): 32 s on 16 vCPUs (Intel Xeon)."]}}